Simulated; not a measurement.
{"reaction": "TaEt5 + H2O → TaEt4(OH) + C2H6", "what": "Exchange of Et in pentaethyltantalum with H2O, in the gas", "ligands": {"Et": "ethyl", "OH": "hydroxo"}, "about": "Each species is calculated as one uncharged molecule in vacuum, in its lowest form found, whatever its form in a real solid, liquid or vapour. Molecules are chosen to fill series, and some have never been made.", "series": ["Exchange of X in TaX5 with H2O, in the gas", "Exchange of Et in TaEt5 with a co-reactant, in the gas"], "method": {"program": "The DFT code, in Gaussian basis sets, with all electrons and scalar relativity (X2C).", "structures": "Shapes, conformers and spins were searched with the learned potential OrbMol-v2. The lowest few of each spin were then relaxed in PBE0-D3(BJ), which also gave the harmonic vibrations. That used x2c-TZVPPall on C and H, and the energies' basis on other atoms.", "energies": "Single points on those structures, each with a search for lower electronic states, in x2c-TZVPPall (quadruple zeta from K on) with added diffuse functions, and with no counterpoise correction. Open shells are unrestricted, and so is a singlet where that lowers it. Each species has the spin that is lowest in ωB97M-V, which is the main method. ωB97M(2) is a double hybrid.", "CCSD(T)": "On restricted Hartree–Fock orbitals, in x2c-TZVPPall, plus MP2's change on going to x2c-QZVPPall with added diffuse functions. Hf to Hg instead have cc-pwCVTZ-PP and cc-pwCVQZ-PP, with core potentials. The valence is correlated, with any shells just under it, and the rest is frozen. It isn't extrapolated to a complete basis.", "thermal_terms": "An ideal gas at 1 bar, of rigid rotors with PBE0-D3(BJ)'s unscaled harmonic vibrations. The entropy of modes under about 100 cm⁻¹ is damped by Grimme's formula. Only one conformer counts, so entropies and free energies of floppy molecules are rough. All the methods share these terms, and the spin–orbit shift.", "charges_and_bond_orders": "Intrinsic charges and spin populations come from the DFT code's own form of intrinsic atomic orbitals, and bond orders are Wiberg–Mayer indices in similar orbitals.", "spin_orbit_coupling": "Its shift is that of self-consistent two-component PBE0, in a triple-zeta basis with spin–orbit core potentials on heavy atoms. A light degenerate radical has its first-order lowering instead, and a free F, Cl or Br atom has its hydride's shift plus that lowering (an atom's from the DFT code's built-in PBE atom)."}, "check_against_measurements": "This reaction counts as unchecked, as the check had too few cases like it. On 30 measured exchange enthalpies (nearly all the mean, per ligand, of replacing all of a centre's halides, methyls or hydrides with HF or water), ωB97M-V is off by a mean of 5 kJ/mol (11%), and passes the marks that were set beforehand.", "check_of_the_search": "Of 139 random reactions that were searched again, with 2.5 times the effort and other random starts, 0 of 263 species and 2 of 32 saddles came out over 4 kJ/mol lower. The largest fall in a barrier was 41 kJ/mol (13%). The reaction enthalpies moved by a mean of 0.1 kJ/mol (0.04%). That leaves out 1 whose repeat hadn't ended.", "products_less_reactants": {"enthalpy_at_298_K_kJ_per_mol": {"ωB97M-V": -172.0, "PBE0-D3(BJ)": -168.9, "r²SCAN-D4": -182.0, "ωB97M(2)": -170.2, "CCSD(T)": -173.4}, "agreement": "The 5 values agree on its sign. They span 13 kJ/mol, or 8% of ωB97M-V's.", "its_parts_kJ_per_mol": {"ωB97M-V electronic energy": -175.0, "spin–orbit shift": 0.0, "PBE0-D3(BJ) zero-point energy": 3.1, "heating to 298 K": -0.2}, "PBE0-D3(BJ)_entropy_at_298_K_J_per_mol_K": 32, "ωB97M-V_Gibbs_energy_at_1_bar_kJ_per_mol": {"298 K": -182, "500 K": -186, "700 K": -189}, "D3(BJ)_dispersion's_part_of_PBE0's_value_kJ_per_mol": 14.7}, "barrier": {"path": "One step, in the reactant's spin, in which one molecule of the co-reactant binds to the centre, and passes a hydrogen to the leaving ligand's donor atom. No other mechanism was searched, and one may be faster. Any complex of the two reactants isn't calculated here. Where a Lewis acid meets a base such as NH3 or H2O, the barrier from their complex can be higher by 100 kJ/mol or more.", "search": "It's the lowest found in 48 tries with the learned potential OrbMol-v2, refined in PBE0-D3(BJ). Only the potential's own saddle, which lies close by, was followed downhill to both sides.", "check_against_measurements": "This kind of step is unchecked, as the check had no such case. A check on 9 measured activation energies (of β-hydride elimination from alkyls of B, Al and Ga, and of the decay of SiH4, Si2H6 and GeH4) missed its marks, as only 5 gave a saddle in PBE0. With ωB97M-V added for such saddles, 9 of the same cases give one, and ωB97M-V is off by a mean of 10 kJ/mol (6.3%), and most on Si2H6, whose saddle lies under its products. Its changes between like molecules are 83% off, and too few are clear for a verdict.", "from_the_separate_reactants_to_the_saddle_without_tunnelling": {"enthalpy_at_298_K_kJ_per_mol": {"ωB97M-V": 13.5, "PBE0-D3(BJ)": 13.8, "r²SCAN-D4": 4.8, "ωB97M(2)": 16.1, "CCSD(T)": 16.6}, "agreement": "The 5 values agree on its sign. They span 12 kJ/mol, or 87% of ωB97M-V's.", "its_parts_kJ_per_mol": {"ωB97M-V electronic energy": 16.7, "spin–orbit shift": 0.4, "PBE0-D3(BJ) zero-point energy": 1.4, "heating to 298 K": -5.0}, "PBE0-D3(BJ)_entropy_at_298_K_J_per_mol_K": -157, "ωB97M-V_Gibbs_energy_at_1_bar_kJ_per_mol": {"298 K": 60, "500 K": 92, "700 K": 123}, "D3(BJ)_dispersion's_part_of_PBE0's_value_kJ_per_mol": -10.1}, "saddle_in_PBE0-D3(BJ)": {"imaginary_wavenumber_cm⁻¹": 1061, "breaking": [{"bond": "O–H", "length_Å": 1.169, "order": 0.45}, {"bond": "Ta–C", "length_Å": 2.455, "order": 0.43}], "forming": [{"bond": "C–H", "length_Å": 1.457, "order": 0.34}, {"bond": "Ta–O", "length_Å": 2.211, "order": 0.41}], "moving_hydrogen's_intrinsic_charge_e": 0.31, "centre's_intrinsic_charge_e": 1.51, "atoms_Å": "Ta 0.000 0.000 0.000; C -0.732 2.159 1.400; C 0.355 1.153 1.775; H -0.346 3.167 1.246; H -1.544 2.190 2.126; H -1.244 1.922 0.436; H 1.349 1.600 1.728; H 0.216 0.712 2.759; C 0.212 -2.212 -2.100; C -0.057 -2.115 -0.597; H 0.103 -3.237 -2.467; H 1.221 -1.886 -2.359; H -0.474 -1.595 -2.693; H 0.675 -2.715 -0.050; H -1.032 -2.564 -0.383; C 2.615 -1.212 1.314; C 2.129 -0.476 0.069; H 2.437 -0.629 2.221; H 3.687 -1.427 1.273; H 2.107 -2.171 1.446; H 2.641 0.494 0.002; H 2.428 -1.028 -0.828; C -0.666 2.199 -2.325; C 0.403 1.418 -1.583; H -1.371 1.532 -2.821; H -1.253 2.826 -1.649; H -0.237 2.858 -3.086; H 1.125 2.107 -1.117; H 1.002 0.826 -2.291; C -2.904 -1.777 1.477; C -1.704 -0.829 1.561; H -3.797 -1.263 1.112; H -2.717 -2.618 0.805; H -3.149 -2.197 2.456; H -1.933 -0.029 2.266; H -0.853 -1.384 1.975; O -2.007 -0.077 -0.923; H -1.993 -0.448 0.185; H -2.173 -0.820 -1.505"}}, "rates": {"method": "Transition-state theory for this one path, with no tunnelling or recrossing, for a free precursor molecule in 100 Pa of the co-reactant. It's capped where the step or its reverse would outrun the collisions of hard spheres 5 Å across. Where the two bind by over about 90 kJ/mol, most of the precursor can be held as their complex, and reacts more slowly than this. It's the forward rate alone, in the high-pressure limit, so a small molecule at a reactor's pressure can be far slower, and a surface far faster. The rates aren't checked against measurements, and an error of 10 kJ/mol changes one 8-fold at 300 °C. The methods share their entropies, whose error can be tenfold too, and isn't in the spread.", "200 °C": {"log10_of_the_rate_per_s": {"ωB97M-V": 0.3, "PBE0-D3(BJ)": 0.3, "r²SCAN-D4": 1.3, "ωB97M(2)": 0.0, "CCSD(T)": 0.0}, "spread_across_methods_in_powers_of_ten": 1.3, "in_ωB97M-V": {"set_by": "the saddle", "ΔH_kJ_per_mol": 14, "log10_of_the_prefactor_of_exp(−ΔH/RT)_per_s": 1.8}}, "300 °C": {"log10_of_the_rate_per_s": {"ωB97M-V": 0.6, "PBE0-D3(BJ)": 0.6, "r²SCAN-D4": 1.4, "ωB97M(2)": 0.4, "CCSD(T)": 0.4}, "spread_across_methods_in_powers_of_ten": 1.1, "in_ωB97M-V": {"set_by": "the saddle", "ΔH_kJ_per_mol": 14, "log10_of_the_prefactor_of_exp(−ΔH/RT)_per_s": 1.9}}, "400 °C": {"log10_of_the_rate_per_s": {"ωB97M-V": 0.9, "PBE0-D3(BJ)": 0.9, "r²SCAN-D4": 1.6, "ωB97M(2)": 0.7, "CCSD(T)": 0.7}, "spread_across_methods_in_powers_of_ten": 0.9, "in_ωB97M-V": {"set_by": "the saddle", "ΔH_kJ_per_mol": 15, "log10_of_the_prefactor_of_exp(−ΔH/RT)_per_s": 2.0}}}, "species": [{"species": "TaEt5", "name": "pentaethyltantalum", "formula": "C10H25Ta", "spin": "singlet", "starts_relaxed": {"by the learned potential": 40, "by DFT, until clearly higher": 2}, "in_PBE0-D3(BJ)": {"bonds_to_the_centre": [{"ligand": "Et", "count": 5, "distances_Å": {"Ta–C": 2.173}, "bond_order": 0.86, "relaxed_force_constant_N_per_m": 184, "ligand's_intrinsic_charge_e": -0.29}], "angles_degrees": {"C–Ta–C": [81, 82, 84, 101, 106, 110, 125, 134, 143]}, "centre's_charge_e": {"intrinsic": 1.39, "Bader": 2.27}, "dipole_moment_D": 1.92, "highest_filled_level_eV": -6.55, "orbital_gap_eV": 5.48, "zero_point_energy_kJ_per_mol": 844.4, "entropy_at_298_K_J_per_mol_K": 566, "strongest_harmonic_infrared_bands_[cm⁻¹,km/mol]": [[421, 49], [3029, 186], [3078, 84], [3090, 78], [3118, 48]], "atoms_Å": "Ta 0.000 0.000 0.000; C 0.479 0.762 3.103; C 0.451 1.301 1.680; H -0.499 0.384 3.403; H 0.770 1.527 3.829; H 1.185 -0.065 3.209; H -0.340 2.066 1.598; H 1.388 1.827 1.457; C 0.210 -2.042 -1.832; C 0.095 -2.156 -0.318; H -0.630 -2.497 -2.357; H 1.139 -2.452 -2.229; H 0.212 -0.982 -2.184; H 0.967 -2.621 0.138; H -0.787 -2.718 -0.017; C 3.010 -0.732 1.053; C 2.158 -0.228 -0.096; H 2.964 -0.055 1.908; H 4.064 -0.835 0.779; H 2.673 -1.713 1.400; H 2.457 0.802 -0.358; H 2.358 -0.820 -0.999; C -0.968 1.231 -2.942; C -0.529 1.463 -1.506; H -0.172 0.769 -3.531; H -1.834 0.565 -2.997; H -1.245 2.159 -3.450; H -1.315 2.017 -0.962; H 0.343 2.136 -1.481; C -2.530 -0.745 -0.055; C -1.730 -0.481 1.207; H -1.938 -0.572 -0.996; H -2.865 -1.777 -0.153; H -3.379 -0.071 -0.178; H -2.111 0.376 1.762; H -1.665 -1.340 1.871"}}, {"species": "H2O", "name": "water", "formula": "H2O", "smiles": "O", "spin": "singlet"}, {"species": "TaEt4(OH)", "name": "tetraethyl(hydroxo)tantalum", "formula": "C8H21OTa", "spin": "singlet", "starts_relaxed": {"by the learned potential": 40, "by DFT, until clearly higher": 3}, "in_PBE0-D3(BJ)": {"bonds_to_the_centre": [{"ligand": "Et", "count": 1, "distances_Å": {"Ta–C": 2.158}, "bond_order": 0.9, "relaxed_force_constant_N_per_m": 193, "ligand's_intrinsic_charge_e": -0.27}, {"ligand": "Et", "count": 1, "distances_Å": {"Ta–C": 2.147}, "bond_order": 0.9, "relaxed_force_constant_N_per_m": 219, "ligand's_intrinsic_charge_e": -0.3}, {"ligand": "Et", "count": 2, "distances_Å": {"Ta–C": 2.179}, "bond_order": 0.89, "relaxed_force_constant_N_per_m": 192, "ligand's_intrinsic_charge_e": -0.28}, {"ligand": "OH", "count": 1, "distances_Å": {"Ta–O": 1.9}, "bond_order": 1.04, "relaxed_force_constant_N_per_m": 366, "ligand's_intrinsic_charge_e": -0.33}], "angles_degrees": {"C–Ta–C": [82, 85, 97, 116, 117, 126], "C–Ta–O": [86, 89, 103, 160]}, "centre's_charge_e": {"intrinsic": 1.56, "Bader": 2.45}, "dipole_moment_D": 0.92, "highest_filled_level_eV": -6.62, "orbital_gap_eV": 5.84, "zero_point_energy_kJ_per_mol": 708.1, "entropy_at_298_K_J_per_mol_K": 559, "strongest_harmonic_infrared_bands_[cm⁻¹,km/mol]": [[579, 75], [3027, 126], [3083, 85], [3106, 74], [3939, 92]], "atoms_Å": "Ta 0.000 0.000 0.000; C -0.268 2.320 1.994; C 0.798 1.366 1.469; H 0.150 3.077 2.665; H -0.769 2.859 1.185; H -1.038 1.784 2.553; H 1.640 1.921 1.044; H 1.197 0.753 2.288; C 2.623 -1.545 0.127; C 1.286 -1.607 -0.611; H 3.303 -2.341 -0.189; H 2.493 -1.648 1.208; H 3.142 -0.598 -0.046; H 0.784 -2.564 -0.430; H 1.436 -1.536 -1.696; C -1.945 -0.993 -1.970; C -1.875 0.249 -1.082; H -1.889 -1.919 -1.388; H -2.878 -1.040 -2.540; H -1.132 -1.019 -2.703; H -2.728 0.268 -0.398; H -1.918 1.155 -1.688; C 0.337 2.938 -1.508; C 0.681 1.463 -1.458; H 0.790 3.455 -2.360; H -0.744 3.090 -1.581; H 0.673 3.452 -0.604; H 1.775 1.337 -1.341; H 0.440 0.986 -2.424; O -1.055 -0.795 1.365; H -1.864 -0.692 1.864"}}, {"species": "C2H6", "name": "ethane", "formula": "C2H6", "smiles": "CC", "spin": "singlet"}], "run_times": ["search over shapes, conformers and spins, with the learned potential OrbMol-v2, 4 runs (3 to 36 atoms): 12 to 506 s each on 4 vCPUs (AMD EPYC, Intel Xeon).", "PBE0-D3(BJ) relaxations and vibrations, in the DFT code, 2 runs (31 to 36 atoms): 553 to 708 s each on 16 vCPUs (AMD EPYC).", "single points in four functionals, with PBE0's charges and bond orders, in the DFT code, 3 runs (31 to 39 atoms): 176 to 326 s each on 16 vCPUs (AMD EPYC).", "PBE0-D3(BJ) relaxations and vibrations, in the DFT code, 2 runs (3 to 8 atoms): 7 to 12 s each on 4 vCPUs (AMD EPYC).", "single points in four functionals, with PBE0's charges and bond orders, in the DFT code, 2 runs (3 to 8 atoms): 13 to 19 s each on 4 vCPUs (AMD EPYC).", "PBE0 single points without and with spin–orbit coupling, in the DFT code, 2 runs (36 to 39 atoms): 14 to 54 s each on 16 vCPUs (AMD EPYC).", "CCSD(T) in a triple-zeta basis, and MP2 in a quadruple-zeta one, in the DFT code, 3 runs (31 to 39 atoms): 60 to 102 s each on one H200.", "PBE0 single points without and with spin–orbit coupling, in the DFT code, 2 runs (3 to 8 atoms): 3 to 5 s each on 4 vCPUs (AMD EPYC).", "CCSD(T) in a triple-zeta basis, and MP2 in a quadruple-zeta one, in the DFT code, 2 runs (3 to 8 atoms): 3 to 8 s each on 4 vCPUs (AMD EPYC).", "PBE0 single points without and with spin–orbit coupling, in the DFT code (31 atoms): 32 s on 8 vCPUs (AMD EPYC).", "search for the saddle point, with the learned potential OrbMol-v2 (39 atoms): 3,151 s on 4 vCPUs (AMD EPYC).", "PBE0-D3(BJ) saddle search and vibrations, in the DFT code (39 atoms): 450 s on 16 vCPUs (AMD EPYC)."]}